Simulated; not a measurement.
{"formula": "Ni2W(CN)8", "space_group": "I4/mcm", "property": "surface energy and band edges", "of": {"face": "(2 1 1)", "termination": "C, with N at 0.11 Å, C at 0.27 Å and C at 0.48 Å beneath it as cut"}, "method": {"name": "r²SCAN on a slab, with HSE06 for the band edges that are marked so", "program": "dft", "known_error": "In our tests on ten faces, ionisation energies were on average 0.4 eV off in HSE06 and 0.8 in r²SCAN, and up to 1.1 and 1.7 too low (MgO), and seven faces' affinities 0.3 and 0.4 eV off on average, and up to 0.9 and 1.2; the surface energy is untested."}, "notes": ["The slab has no spin, so any moment that Ni would take up at the face is left out.", "The band edges are the crystal's own, and leave out the face's states in the gap.", "The cut parts a slightly buckled plane of atoms, and a face that ends in the whole plane can have very different values.", "The cut breaks 3.6 W–C (2.14 Å) and 1.2 Ni–N (1.82 Å) bonds per nm², for the two new faces together.", "The slab is bare and stoichiometric. A learned potential (PET-OMat) chose its cut and starting positions, from which r²SCAN relaxed it, with its middle held. A reconstruction may have been missed.", "The values leave out spin–orbit coupling.", "The remaining notes are on the crystal's structure and ground state.", "The gap in r²SCAN is typically 20 to 30% too narrow, by our tests."], "caution": "Some of these results are doubtful; see the notes after them.", "values": {"surface_energy_J_per_m2": 0.62, "ionisation_energy_eV": 5.96, "electron_affinity_eV": 4.78, "ionisation_energy_hse06_eV": 6.24, "electron_affinity_hse06_eV": 3.71, "gap_at_face_eV": 0.15, "filled_surface_states_above_valence_top_eV": 0.2, "empty_surface_states_below_conduction_bottom_eV": 0.83, "tensile_surface_stress_averaged_over_directions_N_per_m": 0.6, "outer_atoms_move_out_from_slab_middle_A": {"C": -1.13}}, "structure": {"cell": {"a": 10.865, "c": 12.64}, "sites": [["Ni", "8h", 0.1852, 0.6852, 0], ["W", "4a", 0, 0, 0.25], ["C", "32m", 0.0658, 0.1492, 0.3452], ["N", "32m", 0.1061, 0.2252, 0.3992]], "relaxed_in": "r²SCAN", "starting_structure": "a measured one from the Crystallography Open Database", "slab": {"atoms": 190, "thickness_A": 22.7, "surface_cell": {"a": 9.95, "b": 16.67, "gamma": 82.8}}}, "ground_state": {"method": "r²SCAN", "program": "dft", "energy_above_hull_meV_per_atom": 420, "magnetic_order": "none"}, "notes_on_the_results": {"notes": ["Relaxing moves C atoms by up to 2.1 Å, so the values are of a face that has rearranged, and may no longer end as it was cut."]}, "run_times": {"this_property": ["The learned potential PET-OMat, first guess at the structure, which DFT may not use (38 atoms): 11 s on 4 vCPUs (AMD EPYC).", "The learned potential PET-OMat, screening and relaxations of candidate slabs, 5 runs: from 1.8 min (at most 128 atoms, 1 face) to 11 min (at most 128 atoms, 9 faces) on 16 vCPUs (AMD EPYC), summing to 31 min.", "r²SCAN single point, 14 runs (cell with vacuum): from 21 s (76 atoms, 9 k-points) to 9.4 min (190 atoms, 24 k-points) on 16 vCPUs (AMD EPYC), summing to 43 min.", "r²SCAN single point, 2 runs (38 atoms): 29 s (30 k-points) and 36 s (36 k-points) on 4 vCPUs (AMD EPYC).", "r²SCAN single point, 3 runs (38 atoms): from 2.1 min (288 k-points) to 7.2 min (360 k-points) on 4 vCPUs, summing to 12 min.", "r²SCAN single point, 2 runs: 18 s (38 atoms, 42 k-points) and 5.3 min (114 atoms, 24 k-points, cell with vacuum) on 16 vCPUs (AMD EPYC).", "r²SCAN single point (38 atoms, 336 k-points): 6 s on one H100 GPU.", "r²SCAN relaxation in a fixed cell, 2 runs (cell with vacuum): 5 s (76 atoms, 4 k-points, 9 steps) and 12 s (114 atoms, 12 k-points, 7 steps) on one H100 GPU.", "r²SCAN relaxation in a fixed cell, 2 runs (cell with vacuum): 96 s (114 atoms, 2 k-points, 10 steps) and 2.3 min (76 atoms, 16 k-points, 8 steps) on 16 vCPUs.", "r²SCAN relaxation in a fixed cell, 7 runs (cell with vacuum): from 68 s (114 atoms, 4 k-points, 6 steps) to 14 min (190 atoms, 12 k-points, 10 steps) on 16 vCPUs (AMD EPYC), summing to 34 min.", "r²SCAN single point with band energies, 3 runs (cell with vacuum): from 3.7 min (114 atoms, 36 k-points, bands at 14 k-points) to 14 min (190 atoms, 24 k-points, bands at 14 k-points) on 16 vCPUs (AMD EPYC), summing to 23 min.", "r²SCAN single point with band energies, 2 runs (38 atoms, bands at 1 k-point): 19 s (16 k-points) and 23 s (3×3×3 k-mesh) on 4 vCPUs (AMD EPYC).", "HSE06 single point (38 atoms, 3×3×3 k-mesh): 25 s on 32 vCPUs (AMD EPYC).", "HSE06 single point, 3 runs (cell with vacuum): from 8.5 min (76 atoms, 9 k-points) to 18 min (114 atoms, 6 k-points) on 16 vCPUs (AMD EPYC), summing to 35 min.", "Together these used 48 vCPU-hours and 24 s of an H100.", "These runs were for 5 cuts of its faces together."]}}